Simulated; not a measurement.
{"formula": "AuSb", "space_group": "Cm", "property": "Bader charges", "method": {"name": "r²SCAN, with Bader's analysis of the density", "program": "our DFT code", "known_error": "In our tests on over 100 crystals, our DFT code's and VASP's mean charges of an element differed by 0.01 e in the median, and by about 0.3 e at most, in perchlorates, where our DFT code's match a calculation with all the electrons."}, "notes": ["Sites are numbered by element in the order of the structure's list, and are given only where an element's atoms differ by 0.05 e or more.", "A Bader charge is not an oxidation state: in a salt it's usually smaller, and in an alloy it also counts how the atoms share the space.", "Our own script averages the atoms' charges, and gives any maximum of the density on a bond between two like atoms of a non-metal or metalloid to those atoms.", "Electrons between the atoms, as in an electride, count as an atom's unless the density has a maximum there.", "The values leave out spin–orbit coupling."], "caution": "The crystal's structure or ground state is in some doubt; see the notes after the results.", "values": {"mean_charges_e": {"Au": -0.44, "Sb": 0.44}, "charges_of_unlike_sites_e": {"Au1": -0.57, "Au2": -0.34, "Au3": -0.42, "Sb1": 0.45, "Sb2": 0.31, "Sb3": 0.57}, "mean_basin_volumes_Å3": {"Au": 23.4, "Sb": 23.6}}, "structure": {"cell": {"a": 12.206, "b": 4.01, "c": 6.98, "beta": 124.41}, "sites": [["Au", "2a", 0, 0, 0], ["Au", "2a", 0.1712, 0, 0.5002], ["Au", "2a", 0.5016, 0, 0.4867], ["Sb", "2a", 0.3512, 0, 0.0105], ["Sb", "2a", 0.6419, 0, 0.9673], ["Sb", "2a", 0.8279, 0, 0.4884]], "relaxed_in": "r²SCAN", "starting_structure": "a calculated one from the Alexandria database"}, "ground_state": {"method": "r²SCAN", "program": "our DFT code", "energy_above_hull_meV_per_atom": 39, "magnetic_order": "none"}, "notes_on_the_results": {"notes": ["The remaining notes are on the crystal's structure and ground state.", "Another structure of this formula, one from Alexandria in space group Fm-3m, lies 12 meV per atom below the crystal."]}, "run_times": {"this_property": ["Our DFT code, r²SCAN single point with Bader charges (6 atoms, 576 k-points): 88 s on 4 vCPUs (Intel Xeon)."]}}